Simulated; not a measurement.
{"formula": "La5Ni2Au2", "space_group": "Cmce", "property": "electric field gradients and quadrupole couplings", "method": {"name": "r²SCAN", "program": "our DFT code", "known_error": "These runs use's own PAW data, which differ from the ground state's."}, "notes": ["The gradients are for atoms at rest. Vzz is the tensor's principal value of largest size. A coupling is the size of eQVzz/h, for the isotope's tabulated quadrupole moment Q (Stone, IAEA, INDC(NDS)-0833, 2021). A site's number counts its element's sites in the structure's order.", "Spin–orbit coupling is left out, which can move the gradients at and beside Au. In our tests it moved some heavy elements' by next to nothing, and Bi's in Bi₂Se₃ by over half."], "caution": "Some of these results are doubtful; see the notes after them.", "values": {"sites": {"La1": {"Vzz_1e21_V_per_m2": 5.32, "asymmetry": 0.8, "isotope": "139La", "quadrupole_coupling_size_MHz": 26.5, "highest_NQR_line_MHz": 5.3}, "La2": {"Vzz_1e21_V_per_m2": 4.73, "asymmetry": 0.38, "isotope": "139La", "quadrupole_coupling_size_MHz": 23.6, "highest_NQR_line_MHz": 4.97}, "Ni": {"Vzz_1e21_V_per_m2": -6.82, "asymmetry": 0.79, "isotope": "61Ni", "quadrupole_coupling_size_MHz": 26.7, "highest_NQR_line_MHz": 14.7}, "Au": {"Vzz_1e21_V_per_m2": -13.7, "asymmetry": 0.8, "Vzz_axis": "at 90° to its shortest bond (to La)", "isotope": "197Au", "quadrupole_coupling_size_MHz": 181, "highest_NQR_line_MHz": 99.6}}}, "structure": {"cell": {"a": 15.415, "b": 7.179, "c": 8.694}, "sites": [["La", "4a", 0, 0, 0], ["La", "16g", 0.1292, 0.144, 0.3261], ["Ni", "8f", 0, 0.1321, 0.6028], ["Au", "8d", 0.2035, 0, 0]], "relaxed_in": "r²SCAN", "starting_structure": "a calculated one from the Alexandria database"}, "ground_state": {"method": "r²SCAN", "program": "our DFT code", "energy_above_hull_meV_per_atom": 57, "magnetic_order": "none"}, "notes_on_the_results": {"notes": ["By Löwdin's projections in our DFT code, Au's d orbitals hold 9.58 electrons, and dxy + dx²−y² − (dxz + dyz)/2 − dz² is 0.00, with z along the axis of Vzz. These counts move charge from anions to cations, so they compare only between sites with like neighbours, and to about 0.03 electron. A positive imbalance makes Vzz more positive, but uneven p orbitals, which aren't counted, often outweigh it.", "The gradient at Au is less sure than the known error says. Those of linear gold(I) were 11 to 38% too small, and those of square-planar gold(III) up to 1.9 mm/s off, most of all where the measured one is near zero.", "The gradient at Ni is less sure than the known error says. In our repeats of gradients over 0.3 × 10²¹ V/m² that passed our other checks, our DFT code's and VASP's sizes differed by over a quarter at 17 of 48 sites of Ni, against 4% of the sites of most other elements.", "At La1, La2 and Ni, a coarser mesh of k-points may change the gradient by up to a quarter, or by 0.04 × 10²¹ V/m² where it is small.", "Where the asymmetry is near 1, Vzz's sign and axis say little."]}, "run_times": {"this_property": ["Our DFT code, r²SCAN single point with electric field gradients (18 atoms, 480 k-points): 55 s on 16 vCPUs (Intel Xeon).", "Our DFT code, r²SCAN single point with electric field gradients on a coarser k-mesh as a check (18 atoms, 240 k-points): 2.0 min on 4 vCPUs (Intel Xeon).", "Our DFT code, r²SCAN single point (18 atoms, 240 k-points): 60 s on 16 vCPUs (Intel Xeon).", "Together these used 39 vCPU-minutes."]}}